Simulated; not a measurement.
{"formula": "CdSnP2", "space_group": "I-42d", "property": "sound speeds, the Debye temperature, and rough estimates of the thermal conductivity", "method": {"name": "Christoffel's equation for sound, starting from the crystal as relaxed in LAK", "program": "VASP 6.6.1", "run_in": "LAK", "by_quantity": ["Debye temperature, longitudinal speed of sound, transverse speed of sound: LAK, from the elastic constants"], "in_general": "The elastic constants, from strained cells in the ground state's own method, give the speeds and the Debye temperature. Cahill's model gives the conductivity of a glass, and Slack's formula a rough one for the crystal, with no scattering calculated and the anharmonicity guessed from Poisson's ratio. In our test on 51 measured crystals, with r²SCAN's elastic constants, Slack's was typically off by a factor of 2.6, either way. The ground state's own program gives the stresses. Our own scripts fit the elastic constants to them, and apply the published formulas."}, "structure": {"cell": {"a": 6.025, "c": 11.763}, "sites": [["Cd", "4a", 0, 0, 0], ["Sn", "4b", 0, 0, 0.5], ["P", "8d", 0.2612, 0.25, 0.125]], "relaxed_in": "LAK", "starting_structure": "a calculated one from the Materials Project"}, "values": {"longitudinal_sound_speed_of_a_polycrystal_in_km/s": 4.78, "shear_sound_speed_of_a_polycrystal_in_km/s": 2.65, "Debye_mean_of_the_sound_speeds_in_km/s": 2.93, "highest_sound_speed_in_any_direction_in_km/s": 5.11, "lowest_sound_speed_in_any_direction_in_km/s": 2.12, "acoustic_impedance_of_a_polycrystal_in_MRayl": 21.8, "Debye_temperature_from_the_elastic_constants_in_K": 291, "least_lattice_thermal_conductivity_at_300_K_by_Cahill's_model_in_W/(m_K)": 0.59, "lattice_thermal_conductivity_at_300_K_by_Slack's_formula_in_W/(m_K)": 5.3}, "notes_on_the_results": {"notes": ["Sound, from the elastic constants by VASP's LAK: in a polycrystal 4.78 km/s lengthwise and 2.65 in shear, from a bulk modulus of 61.6 GPa, a shear modulus of 32.1 GPa and a density of 4.56 g/cm³. Its acoustic impedance is 21.8 MRayl.", "The three waves' speeds in km/s are 4.43, 3.08 and 3.06 along a; 4.40, 3.08 and 3.08 along c. Over all directions they range from 2.12 to 5.11.", "Debye temperature: 291 K, from a mean speed of 2.93 km/s, which is over the single crystal's directions and weights the slowest waves most.", "Cahill's model gives 0.59 W/(m K) at 300 K for the conductivity that its lattice would have as a glass, which is roughly the least that it could have.", "Slack's formula gives 5.3 W/(m K) at 300 K, for 8 atoms in the primitive cell and a Grüneisen parameter of 1.64, which is only guessed from Poisson's ratio, 0.28. No scattering of phonons was calculated."]}, "run_times": {"this_calculation": ["The learned potential PET-OMat, finite-difference Hessian to precondition DFT's relaxation, 4 runs (8 atoms): 11 s each on 4 vCPUs (AMD EPYC), summing to 44 s.", "VASP, LAK relaxation in a fixed cell for the elastic constants, 4 runs (8 atoms, 245 k-points): from 4.3 min (3 steps) to 8.2 min (4 steps) on 16 vCPUs (AMD EPYC), summing to 22 min.", "Together these used 6.0 vCPU-hours."]}}